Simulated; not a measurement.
{"formula": "Ba3In2(AsO4)4", "space_group": "P2_1/c", "property": "spin–orbit splittings at the band edges", "method": {"name": "r²SCAN with spin–orbit coupling", "program": "dft", "known_error": "In our tests on 11 semiconductors with no atom heavier than tellurium, r²SCAN's split-off energies were typically 5% under the measured ones (in Carrier and Wei, arXiv:cond-mat/0403409), while its gaps are usually too narrow, and its spin splittings have had only one test against measurement (Sakano et al., arXiv:1205.3005)."}, "notes": ["The bands, and so the gap, were made self-consistent with spin–orbit coupling, with no atom moved.", "The crystal has an inversion, which with time reversal keeps every level twofold, so no band's spins are split.", "The remaining notes are on the crystal's structure and ground state.", "The gap in r²SCAN is typically 20 to 30% too narrow, by our tests."], "structure": {"cell": {"a": 8.748, "b": 9.986, "c": 9.39, "beta": 113.65}, "sites": [["Ba", "2a", 0, 0, 0], ["Ba", "4e", 0.267, 0.1885, 0.4246], ["In", "4e", 0.2613, 0.6259, 0.2628], ["As", "4e", 0.0541, 0.6294, 0.8704], ["As", "4e", 0.4166, 0.593, 0.6758], ["O", "4e", 0.0281, 0.5191, 0.2182], ["O", "4e", 0.0862, 0.2266, 0.5998], ["O", "4e", 0.0942, 0.7039, 0.7259], ["O", "4e", 0.2238, 0.5793, 0.0272], ["O", "4e", 0.2767, 0.638, 0.4972], ["O", "4e", 0.3339, 0.0381, 0.2298], ["O", "4e", 0.3955, 0.0607, 0.83], ["O", "4e", 0.4533, 0.7257, 0.8001]], "relaxed_in": "r²SCAN", "starting_structure": "a guess, made by putting other elements into another crystal's structure, and relaxing or resizing it with learned potentials"}, "values": {"r²SCAN_gap_without_the_coupling_eV": 3.84, "r²SCAN_gap_with_the_coupling_eV": 3.84, "valence_top_at": "Γ", "conduction_bottom_at": "Γ", "valence_spin_splitting_meV": 0, "valence_spin_splitting_coefficient_α_eV_Å": 0, "conduction_spin_splitting_meV": 0, "conduction_spin_splitting_coefficient_α_eV_Å": 0}, "ground_state": {"method": "r²SCAN", "program": "dft", "energy_above_hull_meV_per_atom": 0, "magnetic_order": "none"}, "notes_on_the_results": {"notes": ["Without the coupling, neither edge is a threefold level that lies clear of the other bands, so no split-off energy is given."]}, "run_times": {"this_property": ["r²SCAN+SOC single point with band energies (50 atoms, 16 k-points, with a search for the band edges over many further k-points): 64 s on 16 vCPUs (AMD EPYC)."]}}